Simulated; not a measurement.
{"step": "AlH(dmap)* → Al(dmap)* + H*", "abbreviations": {"dmap": "1-dimethylamino-2-propoxide, C5H12NO"}, "face": "Ni(111)", "about": "Part of a network of reactions for the thermal atomic layer deposition of Ni on itself. The slab was cut from the crystal at rev-vdW-DF2's lattice (a = 3.497 Å), and is 6.1 Å thick, with its lowest 50% of atoms held. It's a magnet in rev-vdW-DF2, with up to 0.7 μB on an atom, and the learned potentials that proposed its structures take no spin. In rev-vdW-DF2's tests of this slab with Cl, CO and an adatom, a finer k-mesh than the energies' moved an energy of adsorption by up to 0.01 eV (0.8%), a wider cell (where the site was the same) by 0.007 eV (0.4%), and more held layers by 0.01 eV (0.6%), where the percentages are of those energies' mean size. r²SCAN+rVV10 makes the clean slab a stronger magnet than rev-vdW-DF2 does (0.81 μB an atom against 0.65), and can stand apart on it: counted from CH₄ and H₂, it puts a C atom 0.48 eV higher, against at most 0.13 on the pure metals without spin.", "method": "Plane-wave PAW DFT in our DFT code. rev-vdW-DF2 made the structures and vibrations, from starts that learned potentials proposed, and r²SCAN+rVV10, optB88-vdW and RPBE are single points on those structures. optB88-vdW is close kin to rev-vdW-DF2, so their agreement shows little, and RPBE has no dispersion, so it binds large fragments too weakly. A star marks what is adsorbed. Each fragment is alone in its cell on a clean face, where a film that grows is crowded and rough. Energies are electronic, with no zero-point energy unless they say so. The slab is Ni64, with its lowest 32 atoms held, in a cell of 0.85 nm² by 25 Å, with a dipole correction. Its k-mesh is 2×2 shifted for structures and 3×3 shifted for energies, which are extrapolated from a Gaussian smearing of 0.2 eV. Each energy had a search for lower electronic states. rev-vdW-DF2's also tested for a magnet, and the other methods have spin only where it found one. Wavenumbers are with the slab held still, so by the reduced mass the stretch of a bond to one of its atoms is too low, by up to about half where that atom is much the lighter. Reactants and products are each at their lowest found, and apart, from runs that aren't among those timed here. Atoms count as bonded within 1.22 times the sum of their covalent radii plus 0.1 Å, and hollows of different stacking aren't told apart.", "search": "The learned potential PET-MAD began 18 scans and 40 guesses with the bonds half made, and refined the lowest, which it also tried at 24 other places. Another learned potential climbed from 32 copies of the lowest tops. DFT tried 4 of the lowest paths, and a lower one may exist. Moves between sites and conformers are taken to be faster than the step. One calculator jumped between all these structures, which is the likely cause of any warning on its trajectory's energy.", "known_errors": ["Against 15 barriers of small molecules on Ru, Rh, Ir and NiAl, derived from measurements (three are those of functionals that match molecular beams, one of them RPBE), the mean absolute error was 0.41 eV (46% of the mean size) in rev-vdW-DF2, 0.50 (55%) in r²SCAN+rVV10, 0.35 (39%) in optB88-vdW and 0.16 (18%) in RPBE. On average rev-vdW-DF2 put the 7 from the gas 0.56 eV (77%) too low, the 5 splittings on the surface 0.29 eV (31%) too low and the 3 recombinations 0.28 eV (22%) too high. In rev-vdW-DF2, 29 differences between them of over 0.2 eV (0.87 on average) were 58% off, and 86% had the right sign. So rev-vdW-DF2 missed our pass mark (0.2 eV and 25%, with differences under 50% off and 85% right in sign). RPBE met it. Trends between faces are barely tested. No measured case had a halogen, a precursor or a large ligand, or was on Mo or a silicide.", "In all 26 whole reactions that were checked against tabulated enthalpies (of metal halides, carbonyls and RuO₄), all four methods put the way from the gaseous precursor to the film too far uphill, by a mean 1.6 to 1.9 eV a molecule (47% to 57% of the mean size). Their spread doesn't show this error, and how it's shared among the steps is unknown.", "A random 162 steps were searched again on PET-MAD alone, about three times as hard and from another seed. In rev-vdW-DF2 its top was over 0.1 eV lower (about 14% of a typical barrier) in 24, and that much higher in 11. Only 10 of the lower ones were converged saddles that lead to the products, and those were at most 0.5 eV lower.", "As a test of the program alone, VASP made r²SCAN+rVV10 single points on the same structures for 1099 steps of smaller fragments without spin. Its barriers differed from our DFT code's by a mean 0.004 eV (0.6% of their mean size), and by at most 0.03."], "outcome": "On the lowest proposed path DFT found no saddle, and its start relaxed straight to the products. The top is no stationary point: DFT relaxed it with its reacting coordinates held where PET-MAD's path was highest, and with springs on any other bond within the adsorbate that was about to part.", "reaction_energy_eV": {"rev-vdW-DF2": -1.58, "r²SCAN+rVV10": -1.25, "optB88-vdW": -1.52, "RPBE": -2.11, "range": "0.86 eV, 53% of their mean size (0.33 eV without RPBE)", "signs": "agree"}, "in_rev-vdW-DF2": {"apart": {"AlH(dmap)*": "Al to 3 Ni; O to 3 Ni", "Al(dmap)*": "Al to 3 Ni", "H*": "H to 3 Ni"}, "along_the_path": {"top": {"eV_against_the_top_on_the_structures_mesh": 0.0, "parting_Al1–H21_Å": 2.03, "bonded": "Al to 3 Ni; H to 1 Ni"}, "after": {"eV_against_the_top_on_the_structures_mesh": -0.31, "parting_Al1–H21_Å": 3.09, "bonded": "Al to 3 Ni; H to 3 Ni"}}, "at_the_top": {"bonds_to_the_slab_Å": {"Al1–Ni(s)": [2.32, 2.36, 2.56], "H21–Ni(s)": [1.52]}, "own_bonds_Å": {"C2–C6": 1.52, "Al1–O8": 1.75, "C6–O8": 1.41, "C6–C9": 1.54, "Al1–N12": 2.09, "C9–N12": 1.49, "N12–C13": 1.48, "N12–C17": 1.49}, "bader_charge_e": 0.93, "bader_charges_e": {"Al1": 2.11, "C2": 0.02, "C6": 0.56, "O8": -1.31, "C9": 0.27, "N12": -1.12, "C13": 0.28, "C17": 0.28}, "work_function_eV": {"clean": 5.33, "with_it": 3.5}, "d_band_centre_of_the_bonded_atoms_when_clean_eV": -1.46, "moment_of_the_cell_μB": {"clean": 41.45, "with_it": 40.36}, "largest_move_of_a_slab_atom_Å": 0.11, "wavenumbers_cm-1": "32 41 52 65 91 128 146 169 191 210 232 247 259 264 290 311 344 397 441 474 486 556 694 817 852 911 932 981 1005 1069 1078 1081 1117 1163 1168 1226 1254 1294 1316 1344 1354 1388 1412 1420 1426 1429 1442 1447 1450 1454 1709 2836 2902 2911 2923 2933 2963 2978 2999 3000 3009 3023 3044", "structure_Å": "Al1 0.00 0.00 1.95; C2 1.03 -2.44 4.71; H3 0.61 -2.80 5.66; H4 2.13 -2.46 4.78; H5 0.72 -3.11 3.89; C6 0.57 -1.02 4.41; H7 0.92 -0.35 5.22; O8 1.11 -0.56 3.19; C9 -0.97 -0.95 4.32; H10 -1.34 -1.84 3.80; H11 -1.44 -0.90 5.32; N12 -1.38 0.23 3.50; C13 -2.83 0.16 3.22; H14 -3.06 -0.77 2.69; H15 -3.11 1.01 2.57; H16 -3.41 0.21 4.16; C17 -1.07 1.50 4.20; H18 -1.39 2.34 3.56; H19 0.01 1.59 4.38; H20 -1.61 1.55 5.16; H21 0.32 1.96 1.52; Ni(s) -1.05 -0.80 0.00; Ni(s) 0.21 1.40 0.10; Ni(s) 1.45 -0.79 -0.01"}}, "notes": ["In rev-vdW-DF2, r²SCAN+rVV10, optB88-vdW, RPBE the top lies below the reactants or the products, so the barrier is at least the rise to the higher of those."], "run_times": ["a search for a fragment's poses with the learned potential PET-MAD (85 atoms): 948 s on 16 vCPUs (AMD EPYC).", "a search for a step's saddles with the learned potential PET-MAD (85 atoms): 1,841 s on 16 vCPUs (Intel Xeon).", "rev-vdW-DF2 search for a saddle and its ends in our DFT code, with the learned potential PET-MAD choosing the steps, 2 runs (85 atoms): 521 to 1,503 s each on 16 vCPUs (AMD EPYC, Intel Xeon).", "rev-vdW-DF2 relaxation of a slab in our DFT code (64 atoms): 78 s on 16 vCPUs (AMD EPYC).", "rev-vdW-DF2 single point on a slab in our DFT code, with a search for lower electronic states, 3 runs (64 to 85 atoms): 123 to 237 s each on 16 vCPUs (AMD EPYC).", "r²SCAN+rVV10 single point on a slab in our DFT code, with a search for lower electronic states, 2 runs (64 to 85 atoms): 859 to 1,021 s each on 16 vCPUs (AMD EPYC, Intel Xeon).", "optB88-vdW single point on a slab in our DFT code, with a search for lower electronic states, 2 runs (64 to 85 atoms): 266 to 463 s each on 16 vCPUs (AMD EPYC, Intel Xeon).", "RPBE single point on a slab in our DFT code, with a search for lower electronic states, 2 runs (64 to 85 atoms): 187 to 210 s each on 16 vCPUs (Intel Xeon).", "searches for saddles and their ends with a learned potential, and not DFT (85 atoms): 26 s on one shared H100.", "rev-vdW-DF2 force constants of an adsorbate by finite differences in our DFT code, 4 runs (85 atoms): 839 to 1,301 s each on 16 vCPUs (AMD EPYC, Intel Xeon)."]}